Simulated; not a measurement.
{"formula": "Na6SbO5I", "space_group": "F-43m", "property": "refractive index and optical absorption", "method": {"name": "r²SCAN by independent particles, moved to HSE06's gap, without excitons, local fields, phonons or spin–orbit coupling", "program": "dft", "known_error": "In our tests on 54 crystals with direct gaps over 1.2 eV, it missed the refractive index measured below the gap by 3% on average, while Abbe numbers were about a quarter too high, and absorption near the edge was often only half the measured."}, "notes": ["The onsets share the error of HSE06's gap. In our tests on 31 oxides and halides of Zn, Cd, Ga, In, Ge, Sn or Sb, HSE06's gap was nearly always narrower than the measured one, by 0.55 eV on average.", "The remaining notes are on the crystal's structure and ground state.", "The gap in r²SCAN is typically 20 to 30% too narrow, by our tests."], "structure": {"cell": {"a": 9.813}, "sites": [["Na", "24f", 0.2351, 0, 0], ["Sb", "4c", 0.25, 0.25, 0.25], ["O", "4a", 0, 0, 0], ["O", "16e", 0.3608, 0.3608, 0.3608], ["I", "4d", 0.75, 0.75, 0.75]], "relaxed_in": "r²SCAN", "starting_structure": "a calculated one, made by putting other elements into a structure from the Materials Project or the Crystallography Open Database and relaxing it with the learned potential PET-OMat"}, "values": {"refractive_index_at_long_wavelengths": 1.69, "electronic_permittivity": 2.86, "refractive_index_at_589_nm": 1.74, "abbe_number": 16, "onset_of_direct_absorption_at_1_per_μm_eV": 2.98, "onset_above_band_gap_eV": 0.06, "onset_of_direct_absorption_at_10_per_μm_eV": 4.14, "direct_absorption_at_589_nm_per_μm": 0, "efficiency_of_an_ideal_solar_cell_0.5_μm_thick_by_direct_absorption_percent": 4.5}, "ground_state": {"method": "r²SCAN", "program": "dft", "energy_above_hull_meV_per_atom": 58, "magnetic_order": "none"}, "notes_on_the_results": {"notes": ["Every transition is moved up by 0.96 eV, which makes the least direct gap 2.96 eV, as in HSE06. The band gap in HSE06 is 2.92 eV, and without phonons nothing is absorbed between the two.", "The transition across r²SCAN's least direct gap, at Γ, is allowed: its Kane energy 2|p|²/m is 1.09 eV, as a mean over polarisations. That is summed over the 3 transitions within about 0.03 eV of the lowest.", "Up to 10 eV, the mean ε₂, smoothed by 0.1 eV, has peaks of 0.80 at 4.2 eV, 3.0 at 5.9 eV and 4.1 at 9.0 eV.", "Sunlight (AM1.5G) offers 2.3 mA/cm² above the band gap of 2.92 eV, of which a film 500 nm thick on a mirror, with no reflection at its front, absorbs 1.9. With only the radiative loss of a perfect absorber with that gap, a film's efficiency would be 4.5%."]}, "run_times": {"this_property": ["HSE06 single point (13 atoms, 4×4×4 k-mesh): 19 s on 16 vCPUs (Intel Xeon).", "r²SCAN single point with independent-particle optics (13 atoms, 4×4×4 k-mesh, 105 bands, k·p interpolation between the k-points): 46 s on 4 vCPUs (Intel Xeon).", "r²SCAN single point with independent-particle optics (13 atoms, 4×4×4 k-mesh, 1 k-point for the optics, 21 empty bands): 12 s on 4 vCPUs (Intel Xeon).", "Together these used 8.9 vCPU-minutes."]}}